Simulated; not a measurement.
{"material": "amorphous Si₁O₁.₂₂N₀.₅₂ on monolayer WS₂", "family": "amorphous insulators on monolayer channels", "design": {"channel": "WS2", "host": "Si", "guest": null, "share": 0.2, "nitrogen": 0.3}, "what": "one periodic stack of amorphous Si₁O₁.₂₂N₀.₅₂ and monolayer WS₂, with two interfaces", "formula": "W12H8N26O61S24Si48", "method": "A stack is periodic, with one perfect trigonal prismatic sheet of 12 formula units between the two faces of a film of the insulator. The film was melted and quenched alone by the learned potential PET-MAD, with every mass set to 25 u, and four hydrogens on each face, which extra anions balance (two H₂O in an oxide). Restraints kept it within 21 Å, the anions apart, and each hydrogen on an anion near its face. That potential, with D3's dispersion, laid the sheet on the film and set the stack's height. Then r²SCAN+rVV10 relaxed its atoms for up to about eight steps at Γ, and r²SCAN at one other k-point lined up the sheet and the film's middle by the potentials at their atoms. The insulator's edges are medians over 6 cells of the glass alone, which PET-MAD quenched and r²SCAN relaxed. They are from PBE0 with 1/ε∞ of exact exchange, in one snapshot of PET-MAD's zero-point and 300 K vibrations. The sheet is cut from the 2H crystal, as r²SCAN+rVV10 relaxes that. Its edges are the free sheet's in HSE06, each moved as spin–orbit coupling moves r²SCAN's. The code is our DFT code, but for the crystal, the spin–orbit shifts and the glass's ε∞, which are VASP's. VASP is version 6.6.1, in our patched build r9 for the channel, and its unpatched build for the permittivity. Stacks and cells of the glass are tested by their structures, with limits of our own, and those that fail are left out of the means. A stack fails if its film flew apart in the melt, if its film is polarised, if it holds a molecule of N₂, or if it partly crystallised. A cell of the glass fails for either of the last two reasons, and also counts as partly crystallised if neighbouring cations' bond-order vectors q₆ overlap by over 0.5 on average. One with a bond between two anions is also run in r²SCAN on 2×2×2 k-points, and fails unless it has a gap of at least 0.5 eV there. Any that fail several tests are counted under only one. The method's own check against measurements was made without these tests. A film counts as polarised if its ions' formal charges, such as −2 for O, add up to a dipole of over 15 e Å, or if its potential varies by over 1 eV with depth. That potential is r²SCAN's at the atoms, less the bulk glass's, averaged over each of six layers 3 Å deep, and without the part that the two surfaces share in the median of this design's films. In 1 of the 6 cells of the glass that count, the conduction edge passes over a different number of empty levels in the snapshot than at rest, so its shift with the vibrations is partly a change of level.", "check_against_measurements": {"summary": "This method failed its check, against 20 barriers for holes by photoemission on MoS₂ and WS₂ of one or more layers. A change of insulator was 1.31 eV off (root mean square), where 0.5 was allowed and predicting no change gives 1.28. The values were 1.0 eV off, and the worst, one each of TiO₂ and ZnO, 2.5 eV. Three changes of channel on silica were 0.95 eV off, against 0.57. Six conduction edges by internal photoemission were from 0.4 eV too low to 1.4 eV too high. These figures are from before hydrogen was tethered to the anions in the melt. The channel's gap, which the barrier for electrons subtracts, is unchecked, as are the density, the permittivity and the bonds.", "properties": {}}, "caveats": ["A stack has a gap if r²SCAN gives it over 0.3 eV at its one k-point. The others are averaged in, and the mean is unsound if they are the majority.", "By our own rule, a cell is partly crystallised if its cations' strongest Bragg peak is over half a perfect crystal's. Glassy ones have 0.15 to 0.4 of it, and some lie between.", "The hybrid's gaps of these glasses can miss those of real films by about 2 eV either way. Silica's is 9.9 eV against a measured 8.9 (Afanas'ev and Stesmans, 2000).", "The quick quench leaves defects in some films, such as molecules of water, or silicon with under four anions."], "caution": "Some of these results are doubtful; see the notes after them.", "against_photoemission": "This very pair wasn't compared. In the check's SiO₂ on monolayer WS₂, the barrier for holes is 0.97 eV above one group's measured value. In the check's SiO₂ on multilayer WS₂, the insulator's conduction edge over the channel's valence edge is 0.59 eV above one group's measured value, and the barrier for holes is 0.85 eV above one group's measured value. Nitrogen moves the valence edge, and this design may miss by another amount.", "this_stack": {"electron_barrier_ev": 2.685, "hole_barrier_ev": 1.799, "r2scan_gap_at_one_k_point_ev": 1.813}, "mean_of_all_stacks": {"electron_barrier_ev": 2.735, "hole_barrier_ev": 1.751, "percent_with_a_gap": 66.667}, "stacks_in_the_mean": "3 of 16", "partly_crystallised": false, "strongest_bragg_peak_of_the_cations": 0.239, "closest_pair_across_without_hydrogen": {"atoms": "S–N", "angstrom": 3.14}, "hydrogens_on_no_anion": 0, "oxygens_with_two_or_more_hydrogens": 0, "silicons_with_under_four_anions": 4, "quench_ps": 13.8, "structure_from_learned_potential": {"lattice_angstrom": [[10.97, 0.0, 0.0], [-5.485, 9.5, 0.0], [0.0, 0.0, 27.956]], "sites_fractional": [["W", 0.1783, 0.6834, 0.0465], ["S", 0.8455, 0.3496, 0.9903], ["S", 0.8455, 0.3516, 0.1021], ["W", 0.3457, 0.0184, 0.0467], ["S", 0.0134, 0.6842, 0.99], ["S", 0.0111, 0.6833, 0.1017], ["W", 0.1787, 0.1835, 0.0464], ["S", 0.8455, 0.8508, 0.9901], ["S", 0.8453, 0.8496, 0.1021], ["W", 0.3456, 0.5168, 0.0465], ["S", 0.0121, 0.1834, 0.9904], ["S", 0.0124, 0.1837, 0.1025], ["W", 0.5136, 0.8507, 0.0466], ["S", 0.1781, 0.5161, 0.9913], ["S", 0.1787, 0.5176, 0.1024], ["W", 0.5123, 0.3506, 0.0459], ["S", 0.1798, 0.0174, 0.9904], ["S", 0.1783, 0.0167, 0.1023], ["W", 0.6791, 0.6839, 0.0458], ["S", 0.3454, 0.3503, 0.9903], ["S", 0.3462, 0.3504, 0.1021], ["W", 0.8458, 0.017, 0.0465], ["S", 0.5116, 0.6842, 0.9905], ["S", 0.5127, 0.6837, 0.1021], ["W", 0.6793, 0.1838, 0.0466], ["S", 0.3464, 0.8521, 0.9915], ["S", 0.3463, 0.8511, 0.1017], ["W", 0.8454, 0.517, 0.0456], ["S", 0.5124, 0.1833, 0.9906], ["S", 0.5125, 0.1851, 0.1023], ["W", 0.012, 0.8503, 0.0461], ["S", 0.6784, 0.517, 0.9897], ["S", 0.6791, 0.5175, 0.1013], ["W", 0.0115, 0.3496, 0.0466], ["S", 0.6793, 0.0173, 0.9909], ["S", 0.6792, 0.0172, 0.1026], ["Si", 0.6436, 0.424, 0.4574], ["O", 0.2168, 0.6007, 0.68], ["Si", 0.9014, 0.0349, 0.3118], ["O", 0.511, 0.3805, 0.7557], ["O", 0.9613, 0.191, 0.3367], ["Si", 0.2036, 0.3926, 0.8117], ["Si", 0.7241, 0.983, 0.7337], ["Si", 0.1544, 0.6803, 0.7127], ["O", 0.9579, 0.6578, 0.3597], ["N", 0.7168, 0.4601, 0.3088], ["O", 0.5546, 0.4016, 0.6605], ["Si", 0.3639, 0.6974, 0.3955], ["O", 0.737, 0.9895, 0.325], ["O", 0.4324, 0.5706, 0.5329], ["N", 0.3169, 0.7049, 0.8943], ["O", 0.2011, 0.1289, 0.4074], ["N", 0.39, 0.0259, 0.5362], ["O", 0.5446, 0.6753, 0.87], ["O", 0.2874, 0.3071, 0.4864], ["O", 0.1486, 0.3311, 0.7572], ["Si", 0.436, 0.8345, 0.757], ["Si", 0.8777, 0.4593, 0.7484], ["Si", 0.9912, 0.8478, 0.5845], ["Si", 0.4964, 0.2982, 0.8085], ["O", 0.0901, 0.9638, 0.8638], ["Si", 0.6395, 0.1758, 0.7519], ["O", 0.1363, 0.7465, 0.8363], ["O", 0.476, 0.8698, 0.3984], ["O", 0.1897, 0.9056, 0.3678], ["N", 0.7492, 0.045, 0.6796], ["O", 0.1085, 0.9167, 0.2447], ["O", 0.6815, 0.1848, 0.5493], ["O", 0.1501, 0.5006, 0.8283], ["Si", 0.8922, 0.1568, 0.6556], ["Si", 0.5083, 0.6253, 0.4712], ["Si", 0.2309, 0.6715, 0.8412], ["O", 0.7598, 0.2528, 0.3453], ["N", 0.8448, 0.0469, 0.5079], ["O", 0.1686, 0.4451, 0.5177], ["Si", 0.8992, 0.6805, 0.6785], ["O", 0.4639, 0.3107, 0.2649], ["N", 0.5844, 0.999, 0.755], ["O", 0.2509, 0.1408, 0.3182], ["O", 0.8324, 0.7544, 0.7102], ["O", 0.8785, 0.3093, 0.4709], ["O", 0.3741, 0.9849, 0.2435], ["Si", 0.9742, 0.8876, 0.2758], ["Si", 0.6805, 0.362, 0.6693], ["O", 0.5925, 0.2216, 0.7029], ["Si", 0.4451, 0.3646, 0.7038], ["O", 0.9007, 0.8194, 0.5345], ["N", 0.0627, 0.2068, 0.6674], ["O", 0.0478, 0.5546, 0.7481], ["Si", 0.8191, 0.2895, 0.5802], ["O", 0.6695, 0.4919, 0.2098], ["O", 0.6986, 0.6557, 0.3594], ["Si", 0.2802, 0.8672, 0.55], ["N", 0.8073, 0.938, 0.7696], ["O", 0.3745, 0.4807, 0.8101], ["Si", 0.478, 0.778, 0.8671], ["N", 0.6919, 0.6535, 0.7961], ["Si", 0.5476, 0.1293, 0.5131], ["N", 0.9908, 0.9547, 0.3343], ["N", 0.6213, 0.8088, 0.4675], ["O", 0.1325, 0.8328, 0.5744], ["N", 0.0177, 0.0229, 0.5863], ["O", 0.0869, 0.0431, 0.49], ["O", 0.9695, 0.8133, 0.7885], ["Si", 0.2234, 0.5991, 0.4945], ["N", 0.599, 0.8525, 0.5675], ["Si", 0.7989, 0.1351, 0.3574], ["O", 0.9062, 0.9833, 0.2568], ["O", 0.505, 0.2087, 0.3439], ["Si", 0.9185, 0.4612, 0.4949], ["Si", 0.7538, 0.562, 0.8296], ["Si", 0.1542, 0.0313, 0.3599], ["N", 0.3947, 0.7648, 0.8124], ["O", 0.5864, 0.2185, 0.7993], ["O", 0.6868, 0.399, 0.4032], ["Si", 0.8212, 0.7962, 0.766], ["Si", 0.1304, 0.7438, 0.3511], ["Si", 0.6681, 0.9218, 0.5167], ["O", 0.8954, 0.7284, 0.6236], ["N", 0.5651, 0.5186, 0.4587], ["O", 0.7457, 0.3246, 0.6248], ["Si", 0.9565, 0.9884, 0.5268], ["O", 0.2115, 0.6754, 0.3799], ["Si", 0.1625, 0.1803, 0.4561], ["N", 0.1709, 0.7402, 0.2926], ["Si", 0.0234, 0.8014, 0.8413], ["O", 0.1886, 0.7482, 0.2], ["O", 0.0434, 0.2211, 0.4426], ["Si", 0.4092, 0.2669, 0.3202], ["O", 0.4359, 0.4059, 0.3501], ["O", 0.8005, 0.5015, 0.483], ["Si", 0.1877, 0.1236, 0.8453], ["N", 0.2398, 0.3175, 0.585], ["O", 0.3533, 0.4591, 0.694], ["N", 0.583, 0.4402, 0.8474], ["N", 0.8185, 0.5033, 0.6971], ["O", 0.288, 0.8156, 0.7367], ["O", 0.4191, 0.6448, 0.6232], ["N", 0.1302, 0.2409, 0.848], ["N", 0.8762, 0.6758, 0.8702], ["Si", 0.2794, 0.3942, 0.5331], ["Si", 0.2151, 0.852, 0.245], ["Si", 0.6082, 0.4646, 0.2634], ["N", 0.3471, 0.6213, 0.4505], ["O", 0.5891, 0.0113, 0.4841], ["Si", 0.0845, 0.1987, 0.6033], ["Si", 0.1904, 0.2918, 0.7066], ["Si", 0.4448, 0.7098, 0.5689], ["N", 0.7654, 0.0765, 0.4151], ["O", 0.5597, 0.5783, 0.281], ["O", 0.9173, 0.4357, 0.5524], ["O", 0.6003, 0.9341, 0.8823], ["Si", 0.5384, 0.5671, 0.8292], ["O", 0.0675, 0.7407, 0.6856], ["O", 0.2913, 0.2222, 0.7048], ["Si", 0.6094, 0.9343, 0.4334], ["Si", 0.3722, 0.6194, 0.6776], ["N", 0.3021, 0.7231, 0.5424], ["Si", 0.8851, 0.1677, 0.4607], ["O", 0.8141, 0.287, 0.7496], ["N", 0.9222, 0.2215, 0.6002], ["O", 0.0754, 0.5898, 0.4787], ["O", 0.8269, 0.4936, 0.7978], ["N", 0.3365, 0.1751, 0.8225], ["O", 0.4429, 0.6449, 0.3579], ["Si", 0.5344, 0.5755, 0.3393], ["O", 0.4705, 0.7366, 0.7177], ["Si", 0.6684, 0.3295, 0.3516], ["Si", 0.8158, 0.6287, 0.331], ["O", 0.5623, 0.2584, 0.4807], ["O", 0.8653, 0.7204, 0.2805], ["H", 0.1639, 0.6481, 0.2828], ["H", 0.2498, 0.7894, 0.1727], ["H", 0.3889, 0.079, 0.2451], ["H", 0.7563, 0.578, 0.2043], ["H", 0.5772, 0.0076, 0.8788], ["H", 0.8783, 0.6475, 0.9045], ["H", 0.033, 0.2102, 0.8615], ["H", 0.284, 0.6513, 0.9253]]}, "structure_after_r2scan": {"lattice_angstrom": [[10.97, 0.0, 0.0], [-5.485, 9.5, 0.0], [0.0, 0.0, 27.956]], "sites_fractional": [["W", 0.1764, 0.7392, 0.0465], ["S", 0.8429, 0.4051, 0.9902], ["S", 0.842, 0.4057, 0.1027], ["W", 0.3434, 0.0732, 0.046], ["S", 0.0108, 0.7394, 0.99], ["S", 0.0093, 0.7395, 0.1022], ["W", 0.1767, 0.2394, 0.0462], ["S", 0.8434, 0.9061, 0.9896], ["S", 0.8434, 0.9054, 0.1022], ["W", 0.3435, 0.5721, 0.0464], ["S", 0.0096, 0.239, 0.9902], ["S", 0.0096, 0.2378, 0.1026], ["W", 0.5105, 0.906, 0.046], ["S", 0.1733, 0.5698, 0.9917], ["S", 0.1763, 0.5715, 0.1025], ["W", 0.51, 0.4059, 0.0459], ["S", 0.1769, 0.0733, 0.9898], ["S", 0.1764, 0.0724, 0.1022], ["W", 0.6772, 0.7394, 0.0459], ["S", 0.3431, 0.406, 0.9898], ["S", 0.3437, 0.4057, 0.1024], ["W", 0.8432, 0.072, 0.0462], ["S", 0.5105, 0.7392, 0.9903], ["S", 0.5106, 0.7393, 0.1023], ["W", 0.676, 0.2391, 0.0464], ["S", 0.3432, 0.9059, 0.9901], ["S", 0.3447, 0.9071, 0.1018], ["W", 0.8432, 0.5725, 0.0461], ["S", 0.51, 0.2392, 0.9898], ["S", 0.5095, 0.2396, 0.1024], ["W", 0.0098, 0.9061, 0.0459], ["S", 0.6768, 0.5724, 0.9896], ["S", 0.6767, 0.573, 0.1019], ["W", 0.0081, 0.404, 0.0469], ["S", 0.6768, 0.0731, 0.9901], ["S", 0.6767, 0.0723, 0.1024], ["Si", 0.6426, 0.4086, 0.4572], ["O", 0.218, 0.5886, 0.6805], ["Si", 0.8945, 0.014, 0.3121], ["O", 0.5153, 0.3711, 0.7551], ["O", 0.955, 0.1709, 0.3362], ["Si", 0.2079, 0.382, 0.8127], ["Si", 0.7279, 0.9709, 0.7336], ["Si", 0.1562, 0.6681, 0.7136], ["O", 0.9568, 0.6394, 0.3583], ["N", 0.7127, 0.4415, 0.3085], ["O", 0.5572, 0.3892, 0.6602], ["Si", 0.3616, 0.6804, 0.3953], ["O", 0.7305, 0.9693, 0.3256], ["O", 0.4326, 0.5568, 0.5323], ["N", 0.3256, 0.7031, 0.8944], ["O", 0.1964, 0.1074, 0.4082], ["N", 0.3912, 0.0131, 0.5381], ["O", 0.547, 0.6626, 0.8716], ["O", 0.2863, 0.2939, 0.4852], ["O", 0.1539, 0.321, 0.7579], ["Si", 0.4398, 0.823, 0.7567], ["Si", 0.8798, 0.4454, 0.7485], ["Si", 0.9905, 0.8345, 0.585], ["Si", 0.4981, 0.2873, 0.8078], ["O", 0.0943, 0.952, 0.8635], ["Si", 0.6415, 0.1636, 0.7521], ["O", 0.142, 0.7369, 0.8357], ["O", 0.4723, 0.8533, 0.3988], ["O", 0.1868, 0.8876, 0.3664], ["N", 0.7509, 0.0279, 0.6788], ["O", 0.1069, 0.9018, 0.2457], ["O", 0.6833, 0.1692, 0.5492], ["O", 0.1565, 0.4919, 0.8295], ["Si", 0.8942, 0.1414, 0.6552], ["Si", 0.5066, 0.6094, 0.4712], ["Si", 0.2381, 0.6636, 0.8414], ["O", 0.7547, 0.2338, 0.3448], ["N", 0.8431, 0.0322, 0.5082], ["O", 0.168, 0.4298, 0.5184], ["Si", 0.9002, 0.6668, 0.6792], ["O", 0.4585, 0.2925, 0.2651], ["N", 0.5883, 0.9873, 0.7547], ["O", 0.2456, 0.1244, 0.3188], ["O", 0.8318, 0.739, 0.7109], ["O", 0.8781, 0.295, 0.4702], ["O", 0.3737, 0.9743, 0.2433], ["Si", 0.9705, 0.8697, 0.2759], ["Si", 0.6822, 0.3482, 0.6692], ["O", 0.5947, 0.2085, 0.7029], ["Si", 0.4479, 0.3537, 0.7034], ["O", 0.8982, 0.8059, 0.5354], ["N", 0.0656, 0.1972, 0.6678], ["O", 0.05, 0.5416, 0.7489], ["Si", 0.8204, 0.2751, 0.5801], ["O", 0.6664, 0.4726, 0.2099], ["O", 0.6978, 0.6386, 0.3587], ["Si", 0.2792, 0.8533, 0.55], ["N", 0.8109, 0.9268, 0.77], ["O", 0.3785, 0.4697, 0.8106], ["Si", 0.486, 0.7701, 0.867], ["N", 0.6943, 0.6426, 0.7972], ["Si", 0.5479, 0.1153, 0.5139], ["N", 0.9859, 0.936, 0.3345], ["N", 0.6177, 0.7934, 0.4681], ["O", 0.1306, 0.8182, 0.5741], ["N", 0.0171, 0.0092, 0.5874], ["O", 0.0867, 0.0312, 0.4917], ["O", 0.9716, 0.8, 0.7887], ["Si", 0.222, 0.5829, 0.4945], ["N", 0.5986, 0.8386, 0.5683], ["Si", 0.7935, 0.1164, 0.3574], ["O", 0.8998, 0.9632, 0.2571], ["O", 0.5003, 0.1914, 0.3442], ["Si", 0.9174, 0.4463, 0.4944], ["Si", 0.7564, 0.5492, 0.8296], ["Si", 0.1493, 0.0125, 0.3601], ["N", 0.4016, 0.7545, 0.8123], ["O", 0.5871, 0.2061, 0.7991], ["O", 0.6849, 0.3813, 0.4031], ["Si", 0.8232, 0.7838, 0.7665], ["Si", 0.1294, 0.726, 0.3497], ["Si", 0.666, 0.9072, 0.5172], ["O", 0.896, 0.7146, 0.6243], ["N", 0.5633, 0.503, 0.4581], ["O", 0.7466, 0.3098, 0.6248], ["Si", 0.955, 0.975, 0.5277], ["O", 0.2096, 0.6577, 0.3791], ["Si", 0.1601, 0.1645, 0.4561], ["N", 0.1726, 0.7247, 0.2914], ["Si", 0.0276, 0.7896, 0.841], ["O", 0.1928, 0.7418, 0.1984], ["O", 0.0404, 0.2037, 0.442], ["Si", 0.4042, 0.2495, 0.3206], ["O", 0.4325, 0.3895, 0.3502], ["O", 0.7999, 0.487, 0.4824], ["Si", 0.1887, 0.112, 0.8448], ["N", 0.2444, 0.3029, 0.5846], ["O", 0.3562, 0.4482, 0.694], ["N", 0.5855, 0.4277, 0.8475], ["N", 0.8209, 0.4892, 0.6971], ["O", 0.2904, 0.8032, 0.7374], ["O", 0.4155, 0.6285, 0.6224], ["N", 0.1329, 0.2309, 0.8491], ["N", 0.8814, 0.6624, 0.8699], ["Si", 0.2801, 0.3796, 0.5326], ["Si", 0.2158, 0.8397, 0.245], ["Si", 0.6035, 0.4455, 0.2634], ["N", 0.3445, 0.6034, 0.4502], ["O", 0.5866, 0.996, 0.4844], ["Si", 0.0886, 0.187, 0.6033], ["Si", 0.1927, 0.2793, 0.7073], ["Si", 0.4443, 0.6961, 0.5684], ["N", 0.7619, 0.06, 0.4153], ["O", 0.5563, 0.5603, 0.2809], ["O", 0.9163, 0.4214, 0.5519], ["O", 0.6131, 0.9249, 0.8813], ["Si", 0.5413, 0.5554, 0.8304], ["O", 0.0686, 0.7289, 0.6871], ["O", 0.2945, 0.2111, 0.7048], ["Si", 0.6058, 0.918, 0.4337], ["Si", 0.3734, 0.6074, 0.6773], ["N", 0.302, 0.7092, 0.5417], ["Si", 0.8829, 0.1521, 0.4606], ["O", 0.8161, 0.2734, 0.75], ["N", 0.9248, 0.2091, 0.6002], ["O", 0.0747, 0.5743, 0.4785], ["O", 0.828, 0.4798, 0.7977], ["N", 0.3355, 0.1673, 0.8199], ["O", 0.4432, 0.6301, 0.3581], ["Si", 0.5328, 0.5588, 0.3393], ["O", 0.4727, 0.7247, 0.7172], ["Si", 0.6642, 0.3116, 0.3515], ["Si", 0.814, 0.6106, 0.3302], ["O", 0.5629, 0.2441, 0.4812], ["O", 0.8636, 0.702, 0.2798], ["H", 0.1757, 0.6372, 0.2818], ["H", 0.2557, 0.791, 0.1722], ["H", 0.3893, 0.0685, 0.2461], ["H", 0.7605, 0.551, 0.2069], ["H", 0.5972, 0.0025, 0.876], ["H", 0.8847, 0.6331, 0.9039], ["H", 0.0393, 0.205, 0.8645], ["H", 0.2933, 0.6481, 0.9251]]}, "definitions": "The barrier for holes is the channel's valence edge less the insulator's, and that for electrons is the insulator's conduction edge less the channel's. By our own rule, the glass's valence edge passes over one filled level for every 20 anions, which in oxides usually puts it 0.2 to 0.7 eV under the highest, and with nitrogen can put it further. Its conduction edge passes over up to as many empty levels that are spread over fewer than ten atoms.", "notes_on_the_results": {"caveats": ["The barriers rest on the dipoles of the film's faces, which the potential and the assumed amount of hydrogen set, and the standard errors leave that out. The potential feels no long-range field, and nothing keeps a film unpolarised. So a stack's barriers are for the film's middle, between faces whose own can differ by up to 1 eV in the stacks that count. An insulator that is grown on a sheet may meet it quite differently, and its screening of the sheet's gap isn't included."]}, "run_times": ["r²SCAN and HSE06 on the channel in our DFT code, 2 runs (3 to 12 atoms): 22 to 28 s each on 16 vCPUs (AMD EPYC, Intel Xeon).", "melt, quench and vibrations of the glass with PET-MAD, 6 runs (118 atoms): 2,823 to 2,901 s each on 4 vCPUs (AMD EPYC).", "r²SCAN relaxation of the glass in our DFT code, 6 runs (118 atoms): 81 to 374 s each on 16 vCPUs (AMD EPYC, Intel Xeon).", "levels of the glass in our DFT code, once with HSE06 and twice with dielectric-dependent PBE0, 6 runs (118 atoms): 159 to 203 s each on 16 vCPUs (AMD EPYC).", "melt and quench of the film with PET-MAD, 16 runs (143 atoms): 2,606 to 3,207 s each on 4 vCPUs (AMD EPYC).", "relaxation of the sheet on the film with PET-MAD and D3, 16 runs (179 atoms): 209 to 434 s each on 4 vCPUs (Intel Xeon).", "r²SCAN+rVV10 relaxation of the stack in our DFT code, 16 runs (179 atoms): 82 to 171 s each on 16 vCPUs (AMD EPYC)."]}